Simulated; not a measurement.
{"film": "amorphous In–Ga–Zn oxide (In:Ga:Zn = 3:1:1)", "defect": "an oxygen vacancy", "method": "Plane-wave PAW DFT in VASP 6.6.1, with the potentials In_d, Ga_d_GW, Zn, O and H, at 450 eV, in a periodic amorphous cell of about 72 metal atoms, made self-consistent at the one k-point (¼, ¼, ¼). Each run begins with a rough one in PBEsol, which in a charged cell gives a BRMIX warning, as it starts from neutral atoms. Every run is a single point at a structure that r²SCAN relaxed in our DFT code, in a cell that a learned potential had quenched. A defect's structure is a minimum from a search about one site. It needn't be the lowest there, nor its charge the stable one. The cell has one defect for about 100 O, and a uniform background cancels any charge. Its O are matched to the perfect film's by the least movement, which also names any vacant site, and a distance from the defect is from the nearest of that site and its H. r²SCAN and LAK are meta-GGAs, and HSE06 is a screened hybrid. A quadrupole coupling, as NMR sees it, is C_Q = eQV_zz/h, where V_zz is the largest principal value in size of the electric field gradient at the nucleus, with the atoms at rest and no spin. η is that tensor's asymmetry, from 0 to 1, and near 1 the sign of C_Q means little. Q is 2.85783 for ²H, −25.58 for ¹⁷O, 772 for ¹¹⁵In, 107 for ⁷¹Ga and 122 for ⁶⁷Zn, in mb (Pyykkö, Mol. Phys. 116, 1328, 2018), the last good to 8%. The cores are frozen, so their polarisation is left out. The atoms described are any H, any hydroxyl's O, the nearest metal to any H on metal and, where electrons are trapped, the nearby metal or pair of metals whose spheres gain most s electrons in r²SCAN. Beside an H, those must also match the metals that hold the electrons in our DFT code. If that leaves no O or no metal, the most changed one is added, which is that within 4 Å whose 1s level the defect moves most, up or down. In, Ga and Zn count as bonded to O within 2.65, 2.35 and 2.5 Å, and to H within 2.45, 2.2 and 2.25, and H to O within 1.3.", "film's_making": "The film is modelled by 8 cubic, periodic and stoichiometric cells of 168 atoms, with no surface and no hydrogen of their own. A learned potential cooled each from a melt, at 10 K/ps from 1,900 to 700 K, at no pressure. r²SCAN relaxed the cells to zero pressure, though a cube keeps a shear stress of about 1 GPa, and aged them: it put a vacancy (neutral, and +2) or a proton at each O, or a hydride beside each metal atom, relaxed, undid that and relaxed again, and kept any form that was over 0.04 eV lower with no O–O or metal–metal bond. A wider search can still find lower ones. A sputtered or ALD film isn't made so, and its structure may differ.", "known_errors": "Against PySCF's r²SCAN with all electrons in 11 small molecules, the gradients at In, Ga and Zn were on average 10 to 12% too small with the usual potentials, and 2 to 4% with semicore ones, which free the next s and p shells. With either they were about 4% too small at O, and 3% too large at H. In four cells of amorphous InGaZnO₄, semicore potentials raised In's by 10%, Ga's by 9% and Zn's by 4%. No value here is corrected for that. In five defects' cells with the usual potentials, a cutoff of 600 eV or four k-points moved an element's in r²SCAN by under 1% on average. No larger cell was tried, and no second code has repeated a film.", "lab_check": "Against seven measured couplings of Zn, Ga and O in crystalline oxides and hydroxides, r²SCAN's median miss was 20%, which misses our bar of 15%, LAK's 20% and HSE06's 18%. r²SCAN's were 20 to 26% too small at three Ga, 43% at the one Zn, and up to 17% too large at three O. With semicore potentials, which we tried afterwards, its median miss was 18%. We found none at In or H, or in a film.", "series": "Quadrupole couplings: oxygen vacancies in amorphous In–Ga–Zn oxide (In:Ga:Zn = 3:1:1)", "cell": {"name": "cell 2, site 159", "atoms_with_no_defect": "In42 Ga14 Zn14 O98", "side_Å": 12.91, "film's_density_g/cm³": 6.27}, "charge": "+2", "metals_about_the_vacant_site_in_the_perfect_film": "In2Zn2", "atoms_within_4_Å_of_the_defect_or_described_below,_by_their_numbers_in_this_cell,_xyz_in_Å": "the vacant site: 0.00 0.00 0.00; O 148: -1.40 0.82 0.50; In 30: -0.52 -0.40 2.15; In 21: -1.27 1.17 -1.56; Zn 65: 2.21 0.79 0.21; O 96: -1.82 -0.91 -1.59; O 141: 2.45 -1.06 0.42; Zn 62: -0.46 -2.33 -1.45; O 153: 1.35 0.28 2.66; Zn 60: -2.90 -0.88 0.20; O 131: 1.82 2.66 0.46; O 118: 0.05 0.77 -3.20; O 166: -2.25 -1.41 1.98; O 87: 2.70 1.10 -1.70; O 81: -0.23 3.01 -1.66; O 85: 1.08 -2.20 -2.47; In 5: -1.79 2.54 1.70; O 90: 0.59 -2.50 2.52; O 162: -0.97 -3.56 -0.12; O 79: -1.36 1.19 3.25; In 0: 2.11 -0.37 -3.10; In 38: 2.49 -1.56 2.46", "nuclei": [{"nucleus": "¹⁷O of atom 96", "is": "the most changed O within 4 Å", "neighbours_(and_how_many_O_each_metal_has)": "Ga at 1.89 Å (4 O), Zn at 1.97 Å (3 O), Zn at 2.09 Å (5 O), In at 2.16 Å (5 O)", "from_the_defect_Å": 2.58, "in_the_perfect_film": "Ga at 1.84 Å (4 O), Zn at 2.04 Å (4 O), Zn at 2.07 Å (5 O), In at 2.15 Å (6 O)", "moved_from_there_Å": 0.16, "in_the_perfect_film_in_r²SCAN": {"C_Q_MHz": -2.55, "η": 0.93}, "C_Q_MHz": {"r²SCAN": 2.54, "LAK": 2.41, "HSE06": 2.63}, "η": {"r²SCAN": 0.22, "LAK": 0.27, "HSE06": 0.2}}, {"nucleus": "⁶⁷Zn of atom 65", "is": "the most changed metal within 4 Å", "neighbours": "O at 1.88, 1.93 and 2.00 Å; nearest metal In at 3.00 Å", "from_the_defect_Å": 2.36, "in_the_perfect_film": "O at 1.99, 2.00, 2.00 and 2.06 Å; nearest metal In at 3.12 Å", "moved_from_there_Å": 0.38, "in_the_perfect_film_in_r²SCAN": {"C_Q_MHz": 21.3, "η": 0.48}, "C_Q_MHz": {"r²SCAN": 47.2, "LAK": 48.0, "HSE06": 47.8}, "η": {"r²SCAN": 0.65, "LAK": 0.63, "HSE06": 0.71}}], "other_atoms_within_4_Å": {"columns": "the atom (and its neighbours), its distance from the defect in Å, C_Q in MHz in the perfect film in r²SCAN, the same here in r²SCAN, LAK and HSE06, and η here in r²SCAN", "rows": ["O 148 (In3Zn) 1.70 2.45 2.73 2.48 2.99 0.32", "In 30 (5 O) 2.24 -254 -387 -383 -408 0.90", "In 21 (5 O, was 6 O) 2.33 -199 223 220 234 0.61", "O 141 (In2Zn) 2.70 2.60 -3.33 -3.24 -3.36 0.43", "Zn 62 (3 O, was 4 O) 2.79 21.9 49.7 50.7 50.3 0.48", "O 153 (In2Ga) 2.99 2.08 2.79 2.65 2.83 0.69", "Zn 60 (5 O) 3.04 -24.8 -23.6 -23.9 -24.4 0.78", "O 131 (In3Zn) 3.25 3.09 3.49 3.24 3.70 0.75", "O 118 (In3Ga) 3.30 1.10 -1.51 1.35 -1.66 0.92", "O 166 (InGaZn) 3.31 4.04 3.50 3.24 3.66 0.77", "O 87 (In3Zn) 3.38 -2.09 -2.01 -1.84 -2.17 0.47", "O 81 (In3Ga) 3.44 -1.43 -1.47 -1.39 -1.55 0.30", "O 85 (In3Zn) 3.48 1.80 1.41 -1.24 1.48 0.94", "In 5 (5 O) 3.54 157 -120 -118 -130 0.70", "O 90 (In4) 3.59 1.65 1.50 1.36 1.64 0.70", "O 162 (In3Zn) 3.69 1.69 -2.24 -2.06 -2.31 0.39", "O 79 (In3) 3.72 6.09 5.17 4.78 5.45 0.42", "In 0 (6 O) 3.77 -265 -244 -243 -258 0.30", "In 38 (5 O) 3.83 265 266 262 282 0.65"]}, "run_times": ["r²SCAN ground state, with core levels and field gradients, in VASP, 2 runs (167 to 168 atoms): 600 to 664 s each on 16 vCPUs (AMD EPYC, Intel Xeon).", "LAK ground state, with core levels and field gradients, in VASP (167 atoms): 585 s on 16 vCPUs (AMD EPYC).", "HSE06 ground state, with core levels and field gradients, in VASP (167 atoms): 2,701 s on 16 vCPUs (Intel Xeon)."]}